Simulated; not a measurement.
{"formula": "BaMg2Ga4Al", "space_group": "R-3m", "property": "orbital make-up of the electronic states", "method": {"name": "r²SCAN, with Löwdin's projections of the states", "program": "our DFT code", "known_error": "In our tests on 61 crystals, our DFT code and VASP agreed within 0.05 eV on a centre and 1 point on a share nine times in ten, but another choice of orbitals often changes a share by 10 to 60% of itself, and typically moves a centre by 0.1 eV, or by 0.3 for an early metal's d and 0.7 for a metal's p."}, "notes": ["Our DFT code projects the states on free atoms' orbitals, made orthogonal by Löwdin's method, and our own script averages over energy, so counts and shares are approximate.", "A shell's centre is the mean energy of the middle 80% of its filled states, over all its element's atoms, and its marks are the means around their 10% and 90% points. Its count includes its share of the bonds, so a formally empty shell has one too.", "Energies are from the Fermi level, and states are counted down to −17 eV. A shell may have gaps between its marks, so its centre is a mean and needn't be a level. Weight in a distant band can pull a mark far out, and the centre too.", "Densities of states are of both spins, and are converged to about 5%, except beside narrow peaks and in dips. Those at the Fermi level are averaged over about 0.1 eV, so beside a steep edge they take in its tail.", "The rest of the states lies in shells that aren't named, such as most elements' outer s, or in no orbital, as between the atoms. Most metals' empty p shells aren't projected on, so their neighbours' counts and shares take in part of that weight.", "The empty d shell of Ba is projected on for the shares, and not for the counts.", "The d shell of Ba is wide enough to take in part of the neighbours' states, so its weight at the Fermi level can be too high.", "These states are calculated without spin–orbit coupling, which would split Ba 5p."], "values": {"filled_shells": {"Ba 5p": {"electrons_per_atom": 5.9, "centre_eV": -13.83, "lower_mark_eV": -14.0, "upper_mark_eV": -13.6}, "Ga 4s": {"electrons_per_atom": 1.4, "centre_eV": -5.73, "lower_mark_eV": -9.0, "upper_mark_eV": -1.7}, "Ga 4p": {"electrons_per_atom": 2.5, "centre_eV": -2.82, "lower_mark_eV": -7.6, "upper_mark_eV": -0.6}, "Al 3p": {"electrons_per_atom": 2.1, "centre_eV": -4.88, "lower_mark_eV": -8.5, "upper_mark_eV": -1.1}}, "states_at_the_fermi_level_per_eV_per_atom": 0.38, "mean_states_per_eV_per_atom_in_ranges_from_the_fermi_level": {"−1.5 to 0 eV": 0.38, "−0.3 to 0 eV": 0.33, "0 to 0.3 eV": 0.39, "0 to 1.5 eV": 0.4}, "shares_at_the_fermi_level_percent": {"Ga 4p": 44, "Ba 5d": 19, "Ga 4s": 14, "Al 3p": 8, "the rest": 15}, "states_at_the_fermi_level_per_eV_per_atom_of_its_element": {"Ba 5d": 0.58, "Ga 4s": 0.11, "Ga 4p": 0.33, "Al 3p": 0.25}}, "structure": {"cell": {"a": 4.682, "c": 28.614}, "sites": [["Ba", "3a", 0, 0, 0], ["Mg", "6c", 0, 0, 0.2301], ["Ga", "6c", 0, 0, 0.1293], ["Ga", "6c", 0, 0, 0.4085], ["Al", "3b", 0, 0, 0.5]], "relaxed_in": "r²SCAN", "starting_structure": "a calculated one from the Alexandria database"}, "ground_state": {"method": "r²SCAN", "program": "our DFT code", "energy_above_hull_meV_per_atom": 133, "magnetic_order": "none"}, "notes_on_the_results": {"notes": ["Within 1.5 eV of the Fermi level the density of states, per eV and atom and averaged over about 0.1 eV, is highest (0.59) at the lower end of that range. Within 1.5 eV of the Fermi level it is lowest (0.24) at +0.40 eV."]}, "run_times": {"this_property": ["Our DFT code, r²SCAN single point with density of states, 2 runs (8 atoms, 9×9×9 k-mesh, 16×16×16 k-mesh for the density of states): 25 to 26 s each on 16 vCPUs (AMD EPYC).", "Of these, the runs added for the analysis of the shells (methods run: r²SCAN) used 6.9 vCPU-minutes.", "Of these, the runs added for the analysis of the Fermi level (methods run: r²SCAN) used 6.7 vCPU-minutes.", "A calculation may also rest on runs that weren't added for it."]}}